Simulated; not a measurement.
{"formula": "C14H13BrN2PdS", "space_group": "P-1", "property": "refractive index and optical absorption", "method": {"name": "r²SCAN+rVV10 by independent particles, moved to HSE06's gap, without excitons, local fields, phonons or spin–orbit coupling", "program": "dft", "known_error": "In our tests on three crystals of molecules or rare-gas atoms the refractive index was 6 to 9% too high, partly because their relaxed cells are denser than the measured ones."}, "notes": ["The onsets rest on HSE06's gap, which is too narrow in such crystals, and leave out excitons, which lower a real edge and so take back much of that error, or reverse it. In our two tests, that gap lay 0.3 and 0.4 eV above the measured edge of absorption.", "Coordinates of k are in the reciprocal axes of the conventional cell."], "caution": "The crystal's structure or ground state is in some doubt; see the notes after the results.", "structure": {"cell": {"a": 7.158, "b": 8.888, "c": 11.253, "alpha": 106.02, "beta": 93.71, "gamma": 98.32}, "sites": [["N", "2i", 0.2197, 0.0805, 0.0251], ["N", "2i", 0.2613, 0.9414, 0.9885], ["H", "2i", 0.0407, 0.169, 0.564], ["H", "2i", 0.0981, 0.3718, 0.5719], ["H", "2i", 0.1081, 0.4338, 0.378], ["H", "2i", 0.0658, 0.4769, 0.8729], ["H", "2i", 0.1427, 0.3555, 0.1529], ["H", "2i", 0.2227, 0.9803, 0.3993], ["H", "2i", 0.2153, 0.3864, 0.9566], ["H", "2i", 0.2799, 0.2616, 0.5912], ["H", "2i", 0.2399, 0.0817, 0.8061], ["H", "2i", 0.2461, 0.3757, 0.7994], ["H", "2i", 0.2953, 0.9608, 0.5873], ["H", "2i", 0.3759, 0.6912, 0.5226], ["H", "2i", 0.419, 0.5459, 0.6797], ["Pd", "2i", 0.2895, 0.8174, 0.1087], ["C", "2i", 0.1428, 0.2566, 0.5394], ["C", "2i", 0.1375, 0.3163, 0.3329], ["C", "2i", 0.1593, 0.211, 0.4028], ["C", "2i", 0.1547, 0.2728, 0.2068], ["C", "2i", 0.2012, 0.0602, 0.344], ["C", "2i", 0.1953, 0.122, 0.1492], ["C", "2i", 0.2192, 0.0126, 0.2185], ["C", "2i", 0.2073, 0.4489, 0.8859], ["C", "2i", 0.2777, 0.9646, 0.7767], ["C", "2i", 0.2937, 0.8802, 0.8639], ["C", "2i", 0.3061, 0.8951, 0.6548], ["C", "2i", 0.3438, 0.7283, 0.8281], ["C", "2i", 0.3524, 0.7432, 0.6185], ["C", "2i", 0.3741, 0.6609, 0.7054], ["S", "2i", 0.3847, 0.6275, 0.9415], ["Br", "2i", 0.3336, 0.6865, 0.27]], "relaxed_in": "r²SCAN+rVV10", "starting_structure": "a measured one from the Crystallography Open Database"}, "values": {"refractive_index_at_long_wavelengths": 2.09, "electronic_permittivity": 4.37, "refractive_index_at_589_nm": 2.4, "refractive_index_at_589_nm_by_polarisation": {"at 25° from a": 1.72, "at 25° from b": 2.31, "at 40° from c": 3.0}, "birefringence_at_long_wavelengths": 0.767, "birefringence_at_589_nm": 1.275, "abbe_number": null, "onset_of_direct_absorption_at_1_per_μm_eV": 2.36, "onset_above_band_gap_eV": 0.05, "onset_of_direct_absorption_at_10_per_μm_eV": 2.52, "direct_absorption_at_589_nm_per_μm": 0, "efficiency_of_an_ideal_solar_cell_0.5_μm_thick_by_direct_absorption_percent": 14.9}, "ground_state": {"method": "r²SCAN+rVV10", "program": "dft", "energy_above_hull_meV_per_atom": 255, "magnetic_order": "none"}, "notes_on_the_results": {"notes": ["Every transition is moved up by 0.69 eV, which makes the least direct gap 2.31 eV, as in HSE06. That is also its band gap, to within 0.02 eV.", "The transition across r²SCAN+rVV10's least direct gap, at a point near k = (0.04, 0, −0.23), is weak: its Kane energy 2|p|²/m is 0.01 eV, as a mean over polarisations. The first transition at that point whose mean Kane energy is 1 eV or more lies 2.87 eV higher.", "Some polarisation reaches 1 per μm at 2.32 eV, and at 2.58 eV all of them do, a spread of 0.26 eV. The first polarisation lies at 34° from c and the last at 29° from a, 73° apart.", "Up to 9 eV, the mean ε₂, smoothed by 0.1 eV, has 5 peaks, of which the lowest in energy and the most prominent are 6.5 at 2.7 eV, 3.4 at 3.3 eV, 6.6 at 5.5 eV and 3.1 at 6.7 eV.", "The mean index rises by 0.8394 from 656 to 486 nm, for an Abbe number of 1.7, which doesn't count, since the crystal absorbs at or near those wavelengths.", "Sunlight (AM1.5G) offers 8.9 mA/cm² above the band gap of 2.30 eV, of which a film 500 nm thick on a mirror, with no reflection at its front, absorbs 8.1. With only the radiative loss of a perfect absorber with that gap, a film's efficiency would be 14.9%.", "The remaining notes are on the crystal's structure and ground state.", "In our tests on crystals of molecules, so narrow a gap in r²SCAN+rVV10 was typically 25 to 40% narrower than HSE06's."]}, "run_times": {"this_property": ["HSE06 single point with band energies (64 atoms, 18 k-points, bands at 7 k-points): 43 s on 32 vCPUs (Intel Xeon).", "r²SCAN+rVV10 single point with independent-particle optics (64 atoms, 30 k-points, 280 bands, k·p interpolation between the k-points): 34 s on 16 vCPUs (AMD EPYC).", "r²SCAN+rVV10 single point with independent-particle optics (64 atoms, 30 k-points, 1 k-point for the optics, 94 empty bands): 25 s on 16 vCPUs (AMD EPYC).", "Together these used 39 vCPU-minutes."]}}